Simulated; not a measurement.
{"formula": "YAg7Ga5", "space_group": "Imm2", "property": "electric field gradients and quadrupole couplings", "method": {"name": "r²SCAN", "program": "dft", "known_error": "In our tests on 74 crystals, 83 quadrupole couplings of various elements lay typically 10% from the measured ones, and within 25% four times in five, though small ones can be far off."}, "notes": ["The gradients are for atoms at rest. Vzz is the tensor's principal value of largest size. A coupling is the size of eQVzz/h, for the isotope's tabulated quadrupole moment Q (Stone, IAEA, INDC(NDS)-0833, 2021). A site's number counts its element's sites in the structure's order."], "caution": "Some of these results are doubtful; see the notes after them.", "values": {"sites": {"Y": {"Vzz_1e21_V_per_m2": 0.73, "asymmetry": 0.08}, "Ag1": {"Vzz_1e21_V_per_m2": -0.58, "asymmetry": 0.63}, "Ag2": {"Vzz_1e21_V_per_m2": 0.97, "asymmetry": 0.7}, "Ag3": {"Vzz_1e21_V_per_m2": 1.21, "asymmetry": 0.03}, "Ag4": {"Vzz_1e21_V_per_m2": 2.63, "asymmetry": 0.15}, "Ag5": {"Vzz_1e21_V_per_m2": 1.1, "asymmetry": 0.64}, "Ga1": {"Vzz_1e21_V_per_m2": -1.61, "asymmetry": 0.94, "Vzz_axis": "along a", "isotope": "69Ga", "quadrupole_coupling_size_MHz": 6.66, "highest_NQR_line_MHz": 3.79}, "Ga2": {"Vzz_1e21_V_per_m2": -2.33, "asymmetry": 0.44, "Vzz_axis": "at 82° to its shortest bond (to Ga)", "isotope": "69Ga", "quadrupole_coupling_size_MHz": 9.65, "highest_NQR_line_MHz": 4.98}}}, "structure": {"cell": {"a": 5.275, "b": 9.381, "c": 9.213}, "sites": [["Y", "2a", 0, 0, 0], ["Ag", "2a", 0, 0, 0.3394], ["Ag", "2a", 0, 0, 0.6464], ["Ag", "2b", 0, 0.5, 0.2805], ["Ag", "4d", 0, 0.289, 0.5016], ["Ag", "4d", 0, 0.349, 0.9949], ["Ga", "2b", 0, 0.5, 0.7126], ["Ga", "8e", 0.2492, 0.2542, 0.2501]], "relaxed_in": "r²SCAN", "starting_structure": "a calculated one from the Alexandria database"}, "ground_state": {"method": "r²SCAN", "program": "dft", "energy_above_hull_meV_per_atom": 66, "magnetic_order": "none"}, "notes_on_the_results": {"notes": ["By Löwdin's projections, Ga1's p orbital along the axis of Vzz holds 0.84 electrons, and the two across it 0.82 each on average; Ga2's p orbital along the axis of Vzz holds 0.97 electrons, and the two across it 0.84 each on average. These counts move charge from anions to cations, so they compare only between sites with like neighbours, and to about 0.03 electron. In our tests an imbalance of under 0.2 electron followed the gradient poorly.", "At Y, Ag1, Ag2, Ag3, Ag4 and Ag5, a coarser mesh of k-points may change the gradient by up to a quarter, or by 0.04 × 10²¹ V/m² where it is small.", "Where the asymmetry is near 1, Vzz's sign and axis say little."]}, "run_times": {"this_property": ["r²SCAN single point with electric field gradients, 2 runs (13 atoms): 19 s (384 k-points) and 77 s (864 k-points) on 16 vCPUs (Intel Xeon).", "r²SCAN single point (13 atoms, 384 k-points): 38 s on 16 vCPUs (Intel Xeon).", "Together these used 36 vCPU-minutes."]}}